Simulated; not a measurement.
{"formula": "Ba4PuO5", "space_group": "I4", "property": "relaxed structure and formation energy", "method": {"name": "r²SCAN", "program": "dft", "known_error": "On compounds of Pa to Cm in our tests, with or without rVV10, it missed over 50 measured formation enthalpies by 0.07 to 0.08 eV per atom and 147 volumes by 2.2% on average."}, "notes": ["A learned potential took the relaxation's first steps, and DFT finished it. No distortion of lower symmetry was looked for, except any that an order of spins or orbitals brings, so the crystal may be unstable against one.", "The values with spin–orbit coupling rest on a further run, with no atom moved and the spins started along c. All the others leave it out. With Pa to Cm we haven't tested the coupling's effect on the formation energy against measurement, and it can differ much between functionals and between programs.", "The hull is built from a list of measured and predicted phases of these elements, in the same method. Most of those were relaxed by a learned potential and then loosely by DFT, which in a few left the potential's cell as it was.", "In our tests the cohesive energies of Th to Cm missed by up to 1 eV per atom.", "The density takes Pu's mass number as 244.", "The states at the Fermi level are averaged over about 0.1 eV.", "A label such as O1 counts that element's sites, in the structure's order.", "The formation energy is relative to bcc Ba, distorted δ-Pu (not its usual form, antiferromagnetic in r²SCAN, unlike the real metal) and O₂ molecules.", "Our list of phases has no other structure of this formula, so none was compared.", "A partly filled 5f shell has several states in r²SCAN, and a calculation can end in one that is up to 0.1 eV per atom above the lowest, with another gap and another ranking of the magnetic orders. In our tests, r²SCAN's volumes for metals with moments on plutonium ran from 6% too small to 10% too large.", "The moments on plutonium are the spins alone, without the orbital moment, which opposes the spin and is usually as large or larger. The real moments on plutonium, and their order, may be quite different, and in many such metals they vanish. With five 5f electrons plutonium's real moment is about 1 μB at most, and with six it is zero, so a larger spin here doesn't mean a larger real moment.", "Plutonium has no stable isotope, so this crystal is radioactive.", "Without a U, r²SCAN can turn an insulating oxide or halide with moments into a metal.", "r²SCAN can give a metal moments that are too large, or that the real one lacks, and can choose the wrong order."], "caution": "Some of these results are doubtful; see the notes after them.", "structure": {"cell": {"a": 8.497, "c": 5.553}, "sites": [["Ba", "8c", 0.1011, 0.3004, 0], ["Pu", "2a", 0, 0, 0.4745], ["O", "2a", 0, 0, 0.0763], ["O", "8c", 0.0899, 0.2663, 0.4997]], "relaxed_in": "r²SCAN", "before_relaxation": {"source": "a calculated one from the Alexandria database", "space_group": "I4", "cell": {"a": 8.562, "c": 5.692}, "sites": [["Ba", "8c", 0.1021, 0.2987, 0], ["Pu", "2a", 0, 0, 0.4745], ["O", "2a", 0, 0, 0.0966], ["O", "8c", 0.0891, 0.2664, 0.5048]]}}, "values": {"formation_energy_eV_per_atom": -2.772, "energy_above_hull_meV_per_atom": 26, "cohesive_energy_eV_per_atom": 5.33, "band_gap_eV": 0.0, "states_at_fermi_level_per_eV_per_atom": 0.3, "unenhanced_sommerfeld_coefficient_mJ_per_K2_per_mol_of_atoms": 0.7, "density_g_per_cm3": 7.23, "volume_Å3_per_atom": 20.05, "magnetic_order": "antiferromagnetic", "kind_of_order_is_decided_in_this_method": false, "net_moment_μB_per_formula_unit": 0.0, "formation_energy_with_spin_orbit_eV_per_atom": -2.769, "band_gap_with_spin_orbit_eV": 0.0, "states_at_fermi_level_with_spin_orbit_per_eV_per_atom": 0.29, "dimensions_of_bonding": 3, "is_polar": true, "nearest_neighbours_Å": {"Pu–O": 2.21, "Ba–O": 2.69}, "neighbours": {"Ba": "6 O at 2.69 to 2.99 Å [BaO₆ octahedron, uneven bonds, angles 75 to 96°]", "Pu": "5 O (1 at 2.21 and 4 at 2.39 Å) [PuO₅ square pyramid]", "O1": "1 Pu at 2.21 Å and 4 Ba at 2.73 Å", "O2": "1 Pu at 2.39 Å and 5 Ba at 2.69 to 2.99 Å"}, "shortest_distances_of_other_pairs_Å": {"Ba–Pu": 3.77, "Ba–Ba": 3.8}, "lowest_mixture_of_other_formulas": [{"formula": "BaO", "space_group": "Fm-3m", "share_of_atoms": 0.5, "formation_energy_eV_per_atom": -2.759, "structure_is_from": "the Materials Project"}, {"formula": "BaPu2O4", "space_group": "Pnma", "share_of_atoms": 0.35, "formation_energy_eV_per_atom": -3.256, "structure_is_by_analogy": true}, {"formula": "Ba2O", "space_group": "Ibam", "share_of_atoms": 0.15, "formation_energy_eV_per_atom": -1.86, "structure_is_from": "our own calculations"}], "energy_above_that_mixture_meV_per_atom": 26}, "notes_on_the_results": {"notes": ["Through its 6 O, Ba shares edges with 9 Ba and 2 Pu, and corners with 5 Ba (Ba–O–Ba 162 to 168°) and 2 Pu. Through its 5 O, Pu shares edges with 8 Ba, and corners with 8 Ba.", "The magnetic order is undecided, since the lowest states are too close to rank with confidence.", "Its electrons could fill whole bands, but these overlap the next by at least 0.78 eV. DFT can miss strong correlation in the 5f bands of plutonium, so the real states at the Fermi level may be quite different."]}, "run_times": {"relaxation_and_ground_state": ["The learned potential PET-OMat, first guess at the structure, which DFT may not use (10 atoms): 8 s on 4 vCPUs (Intel Xeon).", "r²SCAN single point, 7 runs (spin-polarised): from 39 s (10 atoms, 45 k-points) to 86 s (10 atoms, 192 k-points, light settings) on 4 vCPUs (Intel Xeon), summing to 6.9 min.", "r²SCAN single point, 5 runs (spin-polarised): from 48 s (10 atoms, 500 k-points) to 4.5 min (20 atoms, 324 k-points) on 16 vCPUs (Intel Xeon), summing to 9.0 min.", "r²SCAN relaxation (10 atoms, 256 k-points, spin-polarised, 7 steps): 2.4 min on 16 vCPUs (Intel Xeon).", "r²SCAN single point with band energies (20 atoms, 324 k-points, bands at 183 k-points, spin-polarised): 14 min on 16 vCPUs (Intel Xeon).", "r²SCAN single point with density of states (20 atoms, 81 k-points, 648-point k-mesh for the density of states, spin-polarised): 3.5 min on 16 vCPUs (Intel Xeon).", "r²SCAN+SOC single point with density of states (20 atoms, 81 k-points, 648-point k-mesh for the density of states): 22 min on 16 vCPUs (Intel Xeon).", "Together these used 14 vCPU-hours."]}}